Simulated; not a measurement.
{"formula": "CsCuH2", "space_group": "R-3m", "property": "effective masses", "method": {"name": "r²SCAN without spin–orbit coupling or phonons, as the bare bands' conductivity masses, averaged over each edge's carriers at 300 K", "program": "The DFT code and BoltzTraP2 26.3.1"}, "notes": ["A carrier's mass is the harmonic mean over directions.", "The distance to the next band is the least at one k-point, among the states within 0.1 eV of the edge.", "Coordinates of k are in the reciprocal axes of the conventional cell."], "caution": "Some of these results are doubtful; see the notes after them.", "structure": {"cell": {"a": 9.325, "c": 17.512}, "sites": [["Cs", "18h", 0.1398, 0.8602, 0.1034], ["Cu", "18h", 0.0948, 0.9052, 0.3049], ["H", "18h", 0.1072, 0.8928, 0.7194], ["H", "18h", 0.1397, 0.8603, 0.3971]], "relaxed_in": "r²SCAN", "starting_structure": "a calculated one from the Alexandria database"}, "values": {"electron_mass_mₑ": 0.87, "electron_masses_by_direction_mₑ": {"in the ab plane": 1.1, "along c": 0.6}, "electron_density_of_states_mass_mₑ": 0.91, "effective_density_of_conduction_states_at_300_K_per_cm3": 2.2e+19, "conduction_bottom_at": "Γ", "distance_to_the_next_conduction_band_eV": 0.66, "hole_mass_mₑ": 5.1, "hole_masses_by_direction_mₑ": {"in the ab plane": 4.5, "along c": 7.0}, "hole_density_of_states_mass_mₑ": 8.6, "effective_density_of_valence_states_at_300_K_per_cm3": 6.4e+20, "valence_top_at": "zone-boundary point k = (0, 0.5, 1)", "distance_to_the_next_valence_band_eV": 0.12}, "ground_state": {"method": "r²SCAN", "program": "dft", "energy_above_hull_meV_per_atom": 81, "magnetic_order": "none"}, "notes_on_the_results": {"notes": ["The gap of these bands, 0.44 eV, is well under HSE06's with spin–orbit coupling, 1.25, so their edges may be other states than the real ones, or have other shapes.", "The remaining notes are on the crystal's structure and ground state.", "The crystal lies 81 meV per atom above another structure of this formula, one from our own calculations in space group C2/c.", "In r²SCAN, a gap as narrow as this crystal's is often half the real one, or less."], "on_the_method": {"known_error": "We have no test on bands as narrow as its holes', whose masses depend strongly on the functional, and whose real carriers often hop as small polarons."}}, "run_times": {"this_property": ["r²SCAN single point with band energies, 5 runs (24 atoms, 4×4×4 k-mesh): from 12 s (bands at 153 k-points) to 52 s (bands at 320 k-points) on 16 vCPUs, summing to 2.6 min.", "BoltzTraP2, band interpolation and Boltzmann transport (24 atoms, 5 bands, 312 irreducible k-points): 5 s on 4 vCPUs (AMD EPYC).", "Together these used 42 vCPU-minutes."]}}